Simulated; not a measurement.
{"formula": "Ce3FeInS7", "space_group": "P6_3", "property": "a calculation that gave no result", "of": {"calculation": "the spins' linear response", "settings": {"transition": "Curie", "functional": "r2SCAN"}}, "method": {"name": "the spins' linear response, for the crystal as relaxed in r²SCAN", "program": "dft"}, "notes": ["The remaining notes are on the crystal's structure and ground state.", "r²SCAN leaves the 4f electron of trivalent Ce at the Fermi level, which can make an insulator a metal. A partly filled 4f shell has several states in r²SCAN, and a calculation can end in one that is up to 0.1 eV per atom above the lowest.", "Beside the open 4f shell of trivalent Ce, Eu or Yb, the gap in r²SCAN usually opens at the 4f levels, and was 4 to 8 times too narrow in our tests on five oxides.", "r²SCAN can choose the wrong magnetic order, or give one to a crystal that really has none."], "caution": "The crystal's structure or ground state is in some doubt; see the notes after the results.", "structure": {"cell": {"a": 10.053, "c": 6.337}, "sites": [["Ce", "6c", 0.1499, 0.3733, 0], ["Fe", "2a", 0, 0, 0.3177], ["In", "2b", "1/3", "2/3", 0.4296], ["S", "2b", "1/3", "2/3", 0.8092], ["S", "6c", 0.081, 0.5671, 0.2602], ["S", "6c", 0.0962, 0.2287, 0.5794]], "relaxed_in": "r²SCAN", "starting_structure": "a measured one from the Crystallography Open Database"}, "ground_state": {"method": "r²SCAN", "program": "dft", "energy_above_hull_meV_per_atom": 20, "magnetic_order": "ferrimagnetic", "kind_of_order_is_decided_in_this_method": false}, "notes_on_the_results": {"notes": ["The calculation in r²SCAN gave no ordering temperature. In this calculation the order doesn't hold, since some of its spins turn over or die, so there are no values.", "The remaining notes are on the crystal's structure and ground state.", "The magnetic order is undecided, since the runs disagree on how the lowest states rank.", "In its magnetic order, a distortion strains the crystal by up to 0.4% and shifts atoms by up to 0.04 Å, which is averaged out in the structure that is given."]}, "run_times": {"this_calculation": ["r²SCAN single point (24 atoms, 36 k-points, spin-polarised, light settings): 33 min on 16 vCPUs (AMD EPYC)."]}}